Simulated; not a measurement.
{"material": "TaB on H-terminated diamond(111)", "family": "contacts to diamond", "design": {"semiconductor": "diamond", "face": "(111)", "contact": "TaB", "termination": "H"}, "name": "TaB on H-terminated diamond(111)", "semiconductor": "diamond", "semiconductor_face": "(111)", "contact": "TaB", "contact_structure": "relaxed from COD 2310099", "contact_space_group": "Cmcm", "spin": "none, so any magnetic order is left out", "terminating_element": "H", "segregated_element": null, "method": "Periodic cells of alternating semiconductor and contact, each with two interfaces and its own orientation of the contact, which takes the strain. The learned potential PET-MAD chose each cell's endings and arrangement. Our DFT code then relaxed all but the semiconductor's middle in r²SCAN (PAW, 480 eV). A barrier joins r²SCAN's Fermi level to the bulk's HSE06 band edges through the electrostatic potential in that middle, with spin–orbit coupling in the valence edge. It and the interface energy are means of the cell's two interfaces. The interface energy is against the bulk semiconductor and the strained contact, whose strain energy is the learned potential's, at the chemical potentials given, which are in the middle of any range that is left free, and against the pure element for any added atoms. That with no reservoir has each cell at the potentials that favour it least, of those that the two crystals allow. A relaxation has settled once its forces are under 0.12 eV/Å and the next step promises under 0.03 eV, or once they are under 0.35 eV/Å and two steps have gained under 0.03 eV.", "check_against_measurements": {"summary": "This method failed its comparison with measurements on such contacts. Against published hole barriers of 38 contacts on bare or terminated diamond, it was 0.62 eV off (root mean square), and 0.31 eV too high on average. The difference between two contacts or terminations was 0.66 eV off, which ties with the 0.67 eV of predicting none. Compounds and interface energies are unchecked. That comparison came before terminated faces were made to keep their order, and a rerun of most of those cases was no better. The calculated gap is 5.30 eV, against a measured 5.47 (as quoted by Baumann and Nemanich, Journal of Applied Physics 83, 2072, 1998). So these values are this method's, and aren't known to be a real contact's.", "properties": {}}, "notes": ["every interface is clean and at 0 K; the search lets the outer 3 to 4 Å of each crystal mix, which for a reactive metal can take up most or all of the contact, as that may be only 11 Å thick", "the search is short and can miss the lowest arrangement, and the barriers have no image lowering or band bending", "the k-mesh is shifted to leave out the zone's centre, so states at a band's very edge aren't sampled; a negative barrier means that the Fermi level lies in the band, and its size is rough", "VASP supplied the band edges' small steps from the k-mesh to the true extrema, and the spin–orbit shift", "each face has one terminating atom for each of its outer atoms, and the search favoured arrangements that keep that layer on it under the contact"], "caution": "Some of these results are doubtful; see the notes after them.", "electron_barrier_eV": 4.47, "hole_barrier_eV": 0.82, "hse06_band_gap_eV": 5.3, "interface_energy_J_per_m2": 2.31, "interface_energy_with_no_reservoir_J_per_m2": 2.31, "values_are": "means over the cells", "cells_without_a_result": 0, "barrier_standard_error_eV": 0.2, "barrier_standard_error_is": "from these cells' scatter", "chemical_potentials_against_the_elements_eV": {"C": 0.0, "Ta": -0.88, "B": -0.88}, "cells": [{"contact_face": "(001)", "contact_strains_percent": [2.4, 0.4], "area_angstrom2": 43.9, "formula": "C160H16B30Ta30", "electron_barrier_eV": 3.89, "hole_barrier_eV": 1.41, "interface_energy_J_per_m2": 2.46, "k_mesh": [4, 4, 1], "largest_force_eV_per_angstrom": 0.218, "relaxation_settled": true, "thickest_mixed_layer_angstrom": 0.0, "contact_atoms": 60, "contact_atoms_over_3.6_angstrom_from_the_semiconductors": 60, "structure_from_the_learned_potential": {"lattice_angstrom": [[-1.259, 6.541, 0.0], [-6.294, -2.18, 0.0], [1.622, 2.919, 40.184]], "species": ["Ta", "Ta", "Ta", "B", "B", "B", "B", "B", "B", "Ta", "Ta", "Ta", "B", "B", "B", "Ta", "Ta", "Ta", "H", "H", "H", "H", "H", "H", "H", "H", "C", "C", "C", "C", "C", "C", "C", "C", "C", "C", "C", "C", "C", "C", "C", "C", "C", "C", "C", "C", "C", "C", "C", "C", "C", "C", "C", "C", "C", "C", "C", "C", "C", "C", "C", "C", "C", "C", "C", "C", "C", "C", "C", "C", "C", "C", "C", "C", "C", "C", "C", "C", "C", "C", "C", "C", "C", "C", "C", "C", "C", "C", "C", "C", "C", "C", "C", "C", "C", "C", "C", "C", "C", "C", "C", "C", "C", "C", "C", "C", "C", "C", "C", "C", "C", "C", "C", "C", "C", "C", "C", "C", "C", "C", "C", "C", "C", "C", "C", "C", "C", "C", "C", "C", "C", "C", "C", "C", "C", "C", "C", "C", "C", "C", "C", "C", "C", "C", "C", "C", "C", "C", "C", "C", "C", "C", "C", "C", "C", "C", "C", "C", "C", "C", "C", "C", "C", "C", "C", "C", "C", "C", "C", "C", "C", "C", "C", "C", "C", "C", "C", "C", "C", "C", "C", "C", "C", "C", "C", "C", "H", "H", "H", "H", "H", "H", "H", "H", "Ta", "Ta", "Ta", "B", "B", "B", "Ta", "Ta", "Ta", "B", "B", "B", "B", "B", "B", "Ta", "Ta", "Ta", "Ta", "Ta", "Ta", "B", "B", "B", "Ta", "Ta", "Ta", "B", "B", "B", "Ta", "Ta", "Ta", "B", "B", "B", "Ta", "Ta", "Ta", "B", "B", "B"], "cartesian_positions_angstrom": [[-2.529, -0.462, -17.196], [-0.85, 2.445, -17.196], [-5.466, 3.172, -17.195], [-4.763, 0.827, -17.204], [-3.085, 3.735, -17.204], [-0.148, 0.101, -17.202], [-4.011, 4.271, -15.661], [-5.691, 1.36, -15.661], [-1.073, 0.634, -15.66], [-3.273, 1.905, -15.564], [-4.95, -1.003, -15.563], [-1.594, 4.811, -15.564], [-4.854, 0.875, -14.17], [-3.173, 3.787, -14.17], [-0.231, 0.147, -14.164], [-5.422, 3.146, -14.119], [-2.488, -0.481, -14.116], [-0.814, 2.418, -14.116], [-2.53, -0.002, -11.627], [-1.265, 2.186, -11.63], [-2.519, 4.37, -11.601], [-3.787, 2.185, -11.603], [-5.04, 0.002, -11.606], [-5.05, 4.367, -11.606], [-7.55, 4.364, -11.591], [-6.306, 2.188, -11.606], [-2.522, 4.365, -10.501], [-3.783, 2.185, -10.502], [-5.041, 0.0, -10.506], [-2.525, 0.003, -10.498], [-7.557, 4.362, -10.494], [-1.263, 2.189, -10.501], [-5.046, 4.363, -10.492], [-6.302, 2.189, -10.493], [-2.524, 2.913, -10.017], [-1.263, 0.733, -10.026], [-3.785, 0.73, -10.02], [-6.296, 0.732, -10.023], [-3.783, 5.089, -10.024], [-5.042, 2.91, -10.014], [-1.266, 5.09, -10.006], [-5.043, -1.45, -10.009], [-2.52, 2.906, -8.468], [-6.304, 0.728, -8.471], [-3.781, 0.723, -8.468], [-5.042, 2.911, -8.466], [-1.27, 0.731, -8.47], [-1.263, 5.088, -8.463], [-5.04, -1.453, -8.465], [-3.782, 5.09, -8.472], [-6.301, -0.726, -7.956], [-5.042, 1.454, -7.962], [-2.527, 1.455, -7.954], [-2.523, 5.816, -7.959], [-3.78, 3.635, -7.959], [-1.266, 3.636, -7.952], [-6.301, 3.635, -7.952], [-3.781, -0.729, -7.951], [-6.304, -0.726, -6.414], [-2.524, 5.815, -6.417], [-5.039, 1.452, -6.42], [-2.522, 1.456, -6.416], [-6.297, 3.637, -6.415], [-3.784, 3.636, -6.416], [-1.264, 3.636, -6.414], [-3.78, -0.722, -6.413], [-2.524, 4.361, -5.902], [-3.782, 2.18, -5.904], [-5.042, 4.367, -5.897], [-5.043, -0.001, -5.906], [-6.298, 2.182, -5.903], [-1.266, 2.183, -5.902], [-2.522, 0.004, -5.901], [-0.006, 0.0, -5.904], [-2.522, 4.361, -4.361], [-5.036, 4.36, -4.357], [-6.295, 2.182, -4.362], [-3.781, 2.183, -4.364], [-5.041, 0.001, -4.366], [-6.298, -2.182, -4.365], [-2.519, -0.0, -4.361], [-1.262, 2.18, -4.363], [-5.041, -1.454, -3.853], [-6.299, 0.729, -3.851], [-3.779, 5.09, -3.848], [-3.78, 0.727, -3.854], [-5.039, 2.908, -3.848], [-1.261, 5.087, -3.851], [-1.261, 0.727, -3.852], [-2.521, 2.907, -3.85], [-5.036, -1.454, -2.313], [-6.294, 0.727, -2.313], [-3.777, 5.088, -2.313], [-3.777, 0.727, -2.313], [-5.036, 2.907, -2.313], [-1.259, 5.088, -2.313], [-1.259, 0.727, -2.313], [-2.518, 2.907, -2.313], [-3.777, -0.727, -1.799], [-5.036, 1.454, -1.799], [-2.518, 5.814, -1.799], [-2.518, 1.454, -1.799], [-3.777, 3.634, -1.799], [-6.294, 3.634, -1.799], [-6.294, -0.727, -1.799], [-1.259, 3.634, -1.799], [-3.777, -0.727, -0.257], [-5.036, 1.454, -0.257], [-2.518, 5.814, -0.257], [-2.518, 1.454, -0.257], [-3.777, 3.634, -0.257], [-6.294, 3.634, -0.257], [-6.294, -0.727, -0.257], [-1.259, 3.634, -0.257], [-2.518, 0.0, 0.257], [-3.777, 2.18, 0.257], [-6.294, -2.18, 0.257], [-1.259, 2.18, 0.257], [-2.518, 4.361, 0.257], [-5.036, 4.361, 0.257], [-5.036, 0.0, 0.257], [-6.294, 2.18, 0.257], [-2.518, 0.0, 1.799], [-3.777, 2.18, 1.799], [-6.294, -2.18, 1.799], [-1.259, 2.18, 1.799], [-2.518, 4.361, 1.799], [-5.036, 4.361, 1.799], [-5.036, 0.0, 1.799], [-6.294, 2.18, 1.799], [-1.259, 0.727, 2.313], [-2.518, 2.907, 2.313], [-5.036, -1.454, 2.313], [-6.294, 0.727, 2.313], [-1.259, 5.088, 2.313], [-3.777, 5.088, 2.313], [-3.777, 0.727, 2.313], [-5.036, 2.907, 2.313], [-1.258, 0.729, 3.853], [-2.524, 2.909, 3.85], [-5.037, -1.454, 3.85], [-6.296, 0.725, 3.85], [-1.26, 5.088, 3.852], [-3.778, 5.09, 3.85], [-3.78, 0.729, 3.849], [-5.038, 2.908, 3.851], [-2.521, 1.455, 4.361], [-3.78, -0.726, 4.361], [-6.296, 3.635, 4.365], [-1.261, 3.633, 4.363], [-6.292, -0.728, 4.364], [-3.781, 3.637, 4.367], [-2.519, 5.815, 4.365], [-5.039, 1.454, 4.363], [-2.519, 1.456, 5.903], [-3.778, -0.725, 5.903], [-1.26, 3.636, 5.906], [-6.294, 3.636, 5.907], [-6.295, -0.729, 5.905], [-2.519, 5.818, 5.908], [-3.778, 3.639, 5.909], [-5.038, 1.452, 5.905], [-1.257, 2.181, 6.418], [-6.294, 2.183, 6.418], [-5.037, -0.0, 6.42], [-7.551, 4.359, 6.423], [-3.782, 2.183, 6.416], [-2.52, 0.001, 6.419], [-2.518, 4.364, 6.42], [-5.038, 4.364, 6.42], [-1.261, 2.18, 7.959], [-2.519, 0.003, 7.959], [-3.777, 2.184, 7.962], [-6.293, 2.181, 7.966], [-5.038, 0.008, 7.969], [-5.034, 4.363, 7.969], [-2.519, 4.359, 7.97], [-7.556, 4.364, 7.977], [-3.775, 0.732, 8.435], [-5.036, -1.447, 8.444], [-2.518, 2.904, 8.441], [-1.264, 0.729, 8.447], [-1.26, 5.086, 8.444], [-3.775, 5.093, 8.452], [-5.035, 2.908, 8.454], [-6.301, 0.728, 8.448], [-1.273, 0.735, 9.544], [-3.769, 0.728, 9.55], [-2.514, 2.9, 9.556], [-3.772, 5.092, 9.553], [-6.297, 0.726, 9.549], [-5.029, 2.905, 9.556], [-5.031, -1.455, 9.575], [-1.252, 5.086, 9.574], [-5.048, -0.977, 12.061], [-1.687, 4.846, 12.061], [-3.371, 1.938, 12.063], [-1.014, 0.577, 12.108], [-3.944, 4.209, 12.114], [-5.624, 1.297, 12.114], [-0.905, 2.453, 13.51], [-2.584, -0.455, 13.51], [-5.521, 3.179, 13.51], [-0.172, 0.09, 13.603], [-4.786, 0.813, 13.605], [-3.106, 3.724, 13.605], [-1.096, 0.623, 15.147], [-4.034, 4.257, 15.149], [-5.712, 1.35, 15.149], [-3.327, 1.914, 15.14], [-5.006, -0.994, 15.141], [-1.649, 4.821, 15.141], [-0.903, 2.452, 16.701], [-5.519, 3.179, 16.702], [-2.582, -0.455, 16.701], [-3.14, 3.744, 16.722], [-0.203, 0.11, 16.722], [-4.819, 0.836, 16.722], [-5.008, -0.991, 18.28], [-3.329, 1.916, 18.28], [-1.651, 4.824, 18.28], [-4.036, 4.26, 18.281], [-1.099, 0.626, 18.281], [-5.714, 1.353, 18.281], [-0.905, 2.454, 19.849], [-5.521, 3.181, 19.849], [-2.584, -0.453, 19.849], [-3.138, 3.743, 19.85], [-0.201, 0.11, 19.85], [-4.816, 0.836, 19.85], [-5.01, -0.988, 21.429], [-3.331, 1.919, 21.429], [-1.653, 4.826, 21.429], [-4.034, 4.26, 21.408], [-1.097, 0.627, 21.408], [-5.713, 1.353, 21.408]]}, "structure_relaxed_in_r2scan": {"lattice_angstrom": [[-1.259, 6.541, 0.0], [-6.294, -2.18, 0.0], [1.673, 2.892, 40.23]], "species": ["Ta", "Ta", "Ta", "B", "B", "B", "B", "B", "B", "Ta", "Ta", "Ta", "B", "B", "B", "Ta", "Ta", "Ta", "H", "H", "H", "H", "H", "H", "H", "H", "C", "C", "C", "C", "C", "C", "C", "C", "C", "C", "C", "C", "C", "C", "C", "C", "C", "C", "C", "C", "C", "C", "C", "C", "C", "C", "C", "C", "C", "C", "C", "C", "C", "C", "C", "C", "C", "C", "C", "C", "C", "C", "C", "C", "C", "C", "C", "C", "C", "C", "C", "C", "C", "C", "C", "C", "C", "C", "C", "C", "C", "C", "C", "C", "C", "C", "C", "C", "C", "C", "C", "C", "C", "C", "C", "C", "C", "C", "C", "C", "C", "C", "C", "C", "C", "C", "C", "C", "C", "C", "C", "C", "C", "C", "C", "C", "C", "C", "C", "C", "C", "C", "C", "C", "C", "C", "C", "C", "C", "C", "C", "C", "C", "C", "C", "C", "C", "C", "C", "C", "C", "C", "C", "C", "C", "C", "C", "C", "C", "C", "C", "C", "C", "C", "C", "C", "C", "C", "C", "C", "C", "C", "C", "C", "C", "C", "C", "C", "C", "C", "C", "C", "C", "C", "C", "C", "C", "C", "C", "C", "H", "H", "H", "H", "H", "H", "H", "H", "Ta", "Ta", "Ta", "B", "B", "B", "Ta", "Ta", "Ta", "B", "B", "B", "B", "B", "B", "Ta", "Ta", "Ta", "Ta", "Ta", "Ta", "B", "B", "B", "Ta", "Ta", "Ta", "B", "B", "B", "Ta", "Ta", "Ta", "B", "B", "B", "Ta", "Ta", "Ta", "B", "B", "B"], "cartesian_positions_angstrom": [[-2.555, -0.45, -17.266], [-0.876, 2.458, -17.266], [-5.492, 3.184, -17.265], [-4.793, 0.843, -17.274], [-3.114, 3.75, -17.274], [-0.177, 0.116, -17.274], [-4.038, 4.284, -15.74], [-5.718, 1.375, -15.739], [-1.101, 0.649, -15.74], [-3.294, 1.915, -15.64], [-4.972, -0.992, -15.64], [-1.615, 4.822, -15.64], [-4.876, 0.89, -14.244], [-3.197, 3.798, -14.245], [-0.259, 0.163, -14.246], [-5.435, 3.152, -14.229], [-2.497, -0.481, -14.226], [-0.821, 2.423, -14.226], [-2.52, 0.006, -11.628], [-1.264, 2.182, -11.622], [-2.523, 4.369, -11.613], [-3.786, 2.184, -11.611], [-5.041, -0.001, -11.612], [-5.025, 4.365, -11.618], [-7.56, 4.367, -11.608], [-6.292, 2.176, -11.614], [-2.516, 4.367, -10.512], [-3.777, 2.182, -10.509], [-5.036, -0.003, -10.511], [-2.521, 0.001, -10.51], [-7.555, 4.364, -10.507], [-1.262, 2.189, -10.503], [-5.037, 4.36, -10.506], [-6.294, 2.187, -10.502], [-2.522, 2.916, -10.022], [-1.261, 0.731, -10.03], [-3.78, 0.727, -10.025], [-6.292, 0.729, -10.029], [-3.777, 5.09, -10.03], [-5.034, 2.908, -10.019], [-1.26, 5.094, -10.018], [-5.037, -1.454, -10.02], [-2.519, 2.914, -8.473], [-6.298, 0.732, -8.477], [-3.778, 0.729, -8.476], [-5.039, 2.911, -8.47], [-1.261, 0.732, -8.475], [-1.256, 5.092, -8.472], [-5.033, -1.453, -8.473], [-3.776, 5.094, -8.478], [-6.291, -0.723, -7.966], [-5.037, 1.456, -7.966], [-2.521, 1.459, -7.961], [-2.516, 5.816, -7.962], [-3.78, 3.641, -7.968], [-1.26, 3.639, -7.96], [-6.294, 3.638, -7.957], [-3.775, -0.725, -7.964], [-6.298, -0.725, -6.422], [-2.522, 5.813, -6.418], [-5.034, 1.454, -6.423], [-2.522, 1.452, -6.418], [-6.295, 3.633, -6.417], [-3.78, 3.633, -6.425], [-1.257, 3.634, -6.418], [-3.776, -0.728, -6.422], [-2.52, 4.356, -5.91], [-3.779, 2.182, -5.907], [-5.035, 4.36, -5.908], [-5.036, 0.0, -5.912], [-6.291, 2.179, -5.906], [-1.262, 2.18, -5.907], [-2.52, -0.002, -5.904], [-0.002, 0.001, -5.91], [-2.522, 4.357, -4.368], [-5.037, 4.36, -4.368], [-6.299, 2.181, -4.366], [-3.778, 2.18, -4.366], [-5.039, 0.0, -4.37], [-6.298, -2.182, -4.368], [-2.52, -0.002, -4.365], [-1.26, 2.179, -4.367], [-5.038, -1.454, -3.856], [-6.296, 0.727, -3.854], [-3.778, 5.086, -3.854], [-3.779, 0.725, -3.856], [-5.038, 2.907, -3.854], [-1.265, 5.086, -3.854], [-1.262, 0.726, -3.854], [-2.518, 2.904, -3.854], [-5.036, -1.454, -2.313], [-6.294, 0.727, -2.313], [-3.777, 5.088, -2.313], [-3.777, 0.727, -2.313], [-5.036, 2.907, -2.313], [-1.259, 5.088, -2.313], [-1.259, 0.727, -2.313], [-2.518, 2.907, -2.313], [-3.777, -0.727, -1.799], [-5.036, 1.454, -1.799], [-2.518, 5.814, -1.799], [-2.518, 1.454, -1.799], [-3.777, 3.634, -1.799], [-6.294, 3.634, -1.799], [-6.294, -0.727, -1.799], [-1.259, 3.634, -1.799], [-3.777, -0.727, -0.257], [-5.036, 1.454, -0.257], [-2.518, 5.814, -0.257], [-2.518, 1.454, -0.257], [-3.777, 3.634, -0.257], [-6.294, 3.634, -0.257], [-6.294, -0.727, -0.257], [-1.259, 3.634, -0.257], [-2.518, 0.0, 0.257], [-3.777, 2.18, 0.257], [-6.294, -2.18, 0.257], [-1.259, 2.18, 0.257], [-2.518, 4.361, 0.257], [-5.036, 4.361, 0.257], [-5.036, 0.0, 0.257], [-6.294, 2.18, 0.257], [-2.518, 0.0, 1.799], [-3.777, 2.18, 1.799], [-6.294, -2.18, 1.799], [-1.259, 2.18, 1.799], [-2.518, 4.361, 1.799], [-5.036, 4.361, 1.799], [-5.036, 0.0, 1.799], [-6.294, 2.18, 1.799], [-1.259, 0.727, 2.313], [-2.518, 2.907, 2.313], [-5.036, -1.454, 2.313], [-6.294, 0.727, 2.313], [-1.259, 5.088, 2.313], [-3.777, 5.088, 2.313], [-3.777, 0.727, 2.313], [-5.036, 2.907, 2.313], [-1.256, 0.728, 3.855], [-2.518, 2.907, 3.855], [-5.038, -1.451, 3.853], [-6.293, 0.729, 3.856], [-1.255, 5.088, 3.853], [-3.777, 5.088, 3.856], [-3.777, 0.725, 3.854], [-5.035, 2.908, 3.855], [-2.517, 1.452, 4.366], [-3.778, -0.729, 4.368], [-6.292, 3.637, 4.368], [-1.258, 3.636, 4.369], [-6.294, -0.724, 4.369], [-3.778, 3.635, 4.37], [-2.516, 5.814, 4.361], [-5.034, 1.456, 4.367], [-2.516, 1.456, 5.905], [-3.777, -0.722, 5.908], [-1.262, 3.636, 5.909], [-6.294, 3.635, 5.909], [-6.291, -0.724, 5.912], [-2.517, 5.818, 5.904], [-3.777, 3.637, 5.912], [-5.034, 1.46, 5.909], [-1.258, 2.182, 6.422], [-6.296, 2.182, 6.42], [-5.034, 0.007, 6.42], [-7.552, 4.361, 6.42], [-3.773, 2.182, 6.419], [-2.517, 0.003, 6.421], [-2.518, 4.366, 6.42], [-5.037, 4.365, 6.418], [-1.255, 2.184, 7.97], [-2.514, 0.001, 7.969], [-3.78, 2.184, 7.969], [-6.291, 2.18, 7.97], [-5.032, 0.003, 7.971], [-5.036, 4.363, 7.968], [-2.523, 4.36, 7.971], [-7.557, 4.363, 7.973], [-3.771, 0.732, 8.449], [-5.037, -1.451, 8.45], [-2.52, 2.905, 8.452], [-1.26, 0.732, 8.457], [-1.261, 5.085, 8.444], [-3.779, 5.089, 8.454], [-5.036, 2.911, 8.459], [-6.29, 0.728, 8.455], [-1.26, 0.734, 9.558], [-3.779, 0.731, 9.561], [-2.521, 2.911, 9.564], [-3.777, 5.088, 9.556], [-6.289, 0.728, 9.556], [-5.033, 2.908, 9.561], [-5.041, -1.458, 9.569], [-1.259, 5.09, 9.563], [-5.056, -0.964, 12.142], [-1.697, 4.854, 12.142], [-3.377, 1.945, 12.145], [-1.0, 0.573, 12.162], [-3.937, 4.206, 12.161], [-5.615, 1.299, 12.161], [-0.903, 2.455, 13.555], [-2.582, -0.453, 13.555], [-5.519, 3.181, 13.555], [-0.158, 0.087, 13.656], [-4.774, 0.812, 13.655], [-3.095, 3.722, 13.655], [-1.082, 0.62, 15.189], [-4.02, 4.254, 15.189], [-5.698, 1.347, 15.189], [-3.321, 1.912, 15.18], [-4.999, -0.995, 15.181], [-1.642, 4.82, 15.181], [-0.885, 2.444, 16.719], [-5.501, 3.171, 16.72], [-2.563, -0.463, 16.719], [-3.126, 3.738, 16.748], [-0.188, 0.104, 16.748], [-4.804, 0.831, 16.748], [-4.995, -0.997, 18.298], [-3.317, 1.91, 18.298], [-1.638, 4.817, 18.298], [-4.019, 4.254, 18.291], [-1.082, 0.62, 18.291], [-5.698, 1.347, 18.291], [-0.885, 2.444, 19.846], [-5.501, 3.171, 19.846], [-2.564, -0.463, 19.846], [-3.12, 3.735, 19.852], [-0.183, 0.101, 19.852], [-4.799, 0.828, 19.852], [-4.996, -0.997, 21.425], [-3.317, 1.911, 21.425], [-1.639, 4.818, 21.424], [-4.014, 4.251, 21.396], [-1.077, 0.617, 21.396], [-5.692, 1.344, 21.396]]}}, {"contact_face": "(010)", "contact_strains_percent": [0.4, -4.9], "area_angstrom2": 49.4, "formula": "C198H18B30Ta30", "electron_barrier_eV": 4.8, "hole_barrier_eV": 0.49, "interface_energy_J_per_m2": 2.28, "k_mesh": [6, 2, 1], "largest_force_eV_per_angstrom": 0.215, "relaxation_settled": true, "thickest_mixed_layer_angstrom": 0.0, "contact_atoms": 60, "contact_atoms_over_3.6_angstrom_from_the_semiconductors": 60, "structure_from_the_learned_potential": {"lattice_angstrom": [[0.0, 4.361, 0.0], [-11.33, -2.18, 0.0], [-0.574, -0.969, 40.436]], "species": ["Ta", "Ta", "Ta", "Ta", "Ta", "Ta", "Ta", "Ta", "Ta", "Ta", "B", "B", "B", "B", "B", "H", "H", "H", "H", "H", "H", "H", "H", "H", "C", "C", "C", "C", "C", "C", "C", "C", "C", "C", "C", "C", "C", "C", "C", "C", "C", "C", "C", "C", "C", "C", "C", "C", "C", "C", "C", "C", "C", "C", "C", "C", "C", "C", "C", "C", "C", "C", "C", "C", "C", "C", "C", "C", "C", "C", "C", "C", "C", "C", "C", "C", "C", "C", "C", "C", "C", "C", "C", "C", "C", "C", "C", "C", "C", "C", "C", "C", "C", "C", "C", "C", "C", "C", "C", "C", "C", "C", "C", "C", "C", "C", "C", "C", "C", "C", "C", "C", "C", "C", "C", "C", "C", "C", "C", "C", "C", "C", "C", "C", "C", "C", "C", "C", "C", "C", "C", "C", "C", "C", "C", "C", "C", "C", "C", "C", "C", "C", "C", "C", "C", "C", "C", "C", "C", "C", "C", "C", "C", "C", "C", "C", "C", "C", "C", "C", "C", "C", "C", "C", "C", "C", "C", "C", "C", "C", "C", "C", "C", "C", "C", "C", "C", "C", "C", "C", "C", "C", "C", "C", "C", "C", "C", "C", "C", "C", "C", "C", "C", "C", "C", "C", "C", "C", "C", "C", "C", "C", "C", "C", "C", "C", "C", "C", "C", "C", "C", "C", "C", "C", "C", "C", "C", "C", "C", "C", "C", "C", "H", "H", "H", "H", "H", "H", "H", "H", "H", "B", "B", "B", "B", "B", "Ta", "Ta", "Ta", "Ta", "Ta", "Ta", "Ta", "Ta", "Ta", "Ta", "B", "B", "B", "B", "B", "B", "B", "B", "B", "B", "Ta", "Ta", "Ta", "Ta", "Ta", "Ta", "Ta", "Ta", "Ta", "Ta", "B", "B", "B", "B", "B", "B", "B", "B", "B", "B"], "cartesian_positions_angstrom": [[-10.508, 2.388, -16.753], [-3.711, 0.207, -16.753], [-8.243, 0.208, -16.752], [-5.976, 2.387, -16.751], [-1.444, 2.387, -16.752], [-1.445, 0.207, -14.869], [-5.975, 0.207, -14.868], [-8.244, 2.388, -14.864], [-10.507, 0.208, -14.863], [-3.711, 2.385, -14.861], [-10.51, 2.388, -14.402], [-3.711, 0.205, -14.402], [-8.242, 0.209, -14.4], [-1.444, 2.387, -14.397], [-5.978, 2.388, -14.396], [-6.292, 2.168, -11.6], [-10.068, -0.01, -11.606], [-5.029, -0.006, -11.604], [0.005, -0.004, -11.605], [-7.553, -0.003, -11.599], [-2.515, -0.003, -11.6], [-8.808, 2.176, -11.606], [-3.774, 2.179, -11.605], [-1.247, 2.174, -11.606], [-6.291, 2.174, -10.501], [-0.0, -0.003, -10.506], [-10.07, -0.006, -10.504], [-5.031, -0.006, -10.504], [-7.55, -0.005, -10.5], [-2.515, -0.005, -10.5], [-8.808, 2.175, -10.504], [-3.773, 2.176, -10.503], [-1.255, 2.176, -10.507], [-7.55, -1.46, -10.016], [-6.29, 0.72, -10.015], [-8.811, 0.721, -10.019], [-10.069, -1.46, -10.022], [-5.032, 2.901, -10.018], [-3.773, 0.723, -10.017], [-2.513, 2.901, -10.017], [-1.257, 0.723, -10.017], [-11.327, 0.723, -10.021], [-7.551, -1.457, -8.472], [-3.772, 0.723, -8.472], [-6.295, 0.724, -8.47], [-8.81, 0.724, -8.473], [-5.034, 2.899, -8.474], [-10.07, -1.458, -8.476], [-0.0, 2.905, -8.477], [-1.257, 0.725, -8.474], [-2.519, 2.906, -8.473], [-3.779, -0.73, -7.957], [-7.553, 1.451, -7.957], [-2.515, 1.452, -7.958], [-5.032, 1.446, -7.957], [-6.291, -0.731, -7.957], [-8.812, -0.731, -7.959], [-1.259, 3.631, -7.96], [-10.071, 1.448, -7.962], [0.002, 1.452, -7.96], [-2.516, 1.453, -6.418], [-7.553, 1.451, -6.417], [-3.774, -0.728, -6.417], [-5.035, 1.451, -6.416], [-0.0, 1.449, -6.419], [-1.256, 3.632, -6.419], [-6.294, -0.729, -6.417], [-8.81, -0.731, -6.419], [-10.071, 1.449, -6.421], [-3.776, 2.179, -5.904], [-2.514, -0.001, -5.906], [-10.07, -0.005, -5.908], [0.002, -0.004, -5.905], [-5.034, -0.003, -5.904], [-6.294, 2.178, -5.903], [-8.813, 2.177, -5.906], [-1.257, 2.178, -5.904], [-7.553, -0.003, -5.906], [-3.776, 2.184, -4.362], [-2.521, 0.003, -4.365], [-5.035, 0.002, -4.363], [-11.331, 2.183, -4.365], [-10.07, -0.002, -4.365], [-8.814, 2.18, -4.364], [-6.295, 2.182, -4.363], [-7.555, 0.002, -4.365], [-1.258, 2.182, -4.364], [-5.037, 2.909, -3.851], [-2.515, 2.91, -3.851], [-3.778, 0.73, -3.85], [0.002, 2.91, -3.853], [-1.26, 0.728, -3.852], [-8.813, 0.727, -3.849], [-10.072, -1.455, -3.85], [-6.296, 0.728, -3.852], [-7.554, -1.453, -3.852], [-5.036, 2.907, -2.313], [-2.518, 2.907, -2.313], [-3.777, 0.727, -2.313], [0.0, 2.907, -2.313], [-1.259, 0.727, -2.313], [-8.812, 0.727, -2.313], [-10.071, -1.454, -2.313], [-6.294, 0.727, -2.313], [-7.553, -1.454, -2.313], [-3.777, -0.727, -1.799], [-1.259, 3.634, -1.799], [-2.518, 1.454, -1.799], [-10.071, 1.454, -1.799], [0.0, 1.454, -1.799], [-7.553, 1.454, -1.799], [-8.812, -0.727, -1.799], [-5.036, 1.454, -1.799], [-6.294, -0.727, -1.799], [-3.777, -0.727, -0.257], [-1.259, 3.634, -0.257], [-2.518, 1.454, -0.257], [-10.071, 1.454, -0.257], [0.0, 1.454, -0.257], [-7.553, 1.454, -0.257], [-8.812, -0.727, -0.257], [-5.036, 1.454, -0.257], [-6.294, -0.727, -0.257], [-2.518, 0.0, 0.257], [0.0, 4.361, 0.257], [-1.259, 2.18, 0.257], [-8.812, 2.18, 0.257], [-10.071, 0.0, 0.257], [-6.294, 2.18, 0.257], [-7.553, 0.0, 0.257], [-3.777, 2.18, 0.257], [-5.036, 0.0, 0.257], [-2.518, 0.0, 1.799], [0.0, 4.361, 1.799], [-1.259, 2.18, 1.799], [-8.812, 2.18, 1.799], [-10.071, 0.0, 1.799], [-6.294, 2.18, 1.799], [-7.553, 0.0, 1.799], [-3.777, 2.18, 1.799], [-5.036, 0.0, 1.799], [-1.259, 0.727, 2.313], [-10.071, -1.454, 2.313], [0.0, 2.907, 2.313], [-7.553, -1.454, 2.313], [-8.812, 0.727, 2.313], [-5.036, 2.907, 2.313], [-6.294, 0.727, 2.313], [-2.518, 2.907, 2.313], [-3.777, 0.727, 2.313], [-1.262, 0.727, 3.85], [-10.076, -1.454, 3.85], [-0.005, 2.905, 3.852], [-7.557, -1.455, 3.851], [-8.817, 0.722, 3.852], [-5.036, 2.906, 3.853], [-6.298, 0.723, 3.851], [-2.518, 2.907, 3.852], [-3.779, 0.726, 3.85], [-2.521, 1.453, 4.365], [-0.003, 1.452, 4.368], [-1.261, 3.636, 4.366], [-7.558, 1.451, 4.363], [-10.074, 1.453, 4.363], [-3.777, 3.634, 4.364], [-8.817, -0.731, 4.366], [-5.039, 1.451, 4.363], [-6.297, -0.731, 4.364], [-0.003, 1.45, 5.908], [-1.261, 3.63, 5.907], [-2.523, 1.45, 5.905], [-10.073, 1.45, 5.904], [-7.556, 1.45, 5.904], [-8.813, -0.729, 5.907], [-3.78, -0.73, 5.905], [-5.039, 1.451, 5.904], [-6.297, -0.728, 5.904], [-5.038, -0.002, 6.419], [-7.554, -0.002, 6.419], [-0.002, -0.004, 6.42], [-3.781, 2.177, 6.417], [-10.074, -0.003, 6.418], [-8.814, 2.177, 6.418], [-2.52, -0.003, 6.419], [-1.263, 2.176, 6.416], [-6.298, 2.178, 6.415], [-7.557, 0.001, 7.959], [-5.037, 0.001, 7.959], [-0.004, 4.357, 7.96], [-3.783, 2.178, 7.957], [-10.073, -0.005, 7.958], [-2.521, -0.007, 7.959], [-6.297, 2.181, 7.955], [-8.814, 2.178, 7.958], [-1.261, 2.176, 7.958], [-7.556, -1.454, 8.472], [-6.297, 0.727, 8.473], [-5.038, 2.908, 8.474], [-8.817, 0.725, 8.474], [-11.33, 0.723, 8.474], [-3.776, 0.724, 8.474], [-10.073, -1.458, 8.475], [-1.263, 0.722, 8.474], [-2.522, 2.9, 8.475], [-5.036, 2.908, 10.018], [-7.556, -1.453, 10.017], [-6.297, 0.727, 10.016], [-10.07, -1.457, 10.02], [-1.255, 0.725, 10.017], [-8.814, 0.726, 10.019], [0.0, 2.905, 10.017], [-3.776, 0.727, 10.021], [-2.515, 2.905, 10.02], [-7.555, 1.455, 10.502], [-5.037, 1.453, 10.501], [-6.296, -0.727, 10.499], [-2.514, 1.45, 10.502], [-10.073, 1.452, 10.506], [-8.813, -0.728, 10.502], [-3.776, -0.728, 10.502], [-11.328, -0.729, 10.503], [-1.257, 3.634, 10.505], [-7.553, 1.453, 11.602], [-5.035, 1.456, 11.601], [-6.298, -0.724, 11.598], [-2.516, 1.448, 11.603], [-10.071, 1.446, 11.607], [-11.326, -0.728, 11.602], [-8.821, -0.73, 11.604], [-1.258, 3.633, 11.604], [-3.777, 3.636, 11.604], [-11.082, -0.764, 14.416], [-6.546, -0.764, 14.416], [-2.014, 3.597, 14.42], [-4.282, 1.416, 14.42], [-8.813, 1.418, 14.421], [-8.815, -0.762, 14.865], [-4.281, -0.763, 14.867], [-2.018, 1.417, 14.868], [-11.08, 1.418, 14.871], [-6.549, 1.418, 14.871], [-6.549, -0.763, 16.762], [-11.081, -0.763, 16.762], [-2.017, 3.598, 16.763], [-4.283, 1.417, 16.763], [-8.815, 1.418, 16.763], [-4.284, -0.762, 17.483], [-2.017, 1.419, 17.483], [-8.815, -0.762, 17.481], [-6.549, 1.419, 17.484], [-11.082, 1.419, 17.484], [-3.151, 0.328, 18.552], [-0.885, 2.508, 18.552], [-7.683, 0.328, 18.552], [-5.417, 2.508, 18.552], [-9.949, -1.852, 18.552], [-3.152, 2.508, 19.302], [-0.886, 0.328, 19.302], [-7.684, 2.508, 19.302], [-5.418, 0.328, 19.302], [-9.95, 0.328, 19.302], [-3.152, 0.328, 21.14], [-0.886, 2.508, 21.14], [-7.684, 0.328, 21.14], [-5.418, 2.508, 21.14], [-9.949, -1.852, 21.14], [-3.15, 2.508, 21.893], [-0.885, 0.329, 21.893], [-7.682, 2.509, 21.893], [-5.417, 0.329, 21.893], [-9.948, 0.328, 21.893], [-2.018, 3.599, 22.96], [-11.082, -0.761, 22.962], [-6.551, -0.762, 22.96], [-4.284, 1.419, 22.963], [-8.816, 1.419, 22.961]]}, "structure_relaxed_in_r2scan": {"lattice_angstrom": [[0.0, 4.361, 0.0], [-11.33, -2.18, 0.0], [-0.572, -0.967, 40.568]], "species": ["Ta", "Ta", "Ta", "Ta", "Ta", "Ta", "Ta", "Ta", "Ta", "Ta", "B", "B", "B", "B", "B", "H", "H", "H", "H", "H", "H", "H", "H", "H", "C", "C", "C", "C", "C", "C", "C", "C", "C", "C", "C", "C", "C", "C", "C", "C", "C", "C", "C", "C", "C", "C", "C", "C", "C", "C", "C", "C", "C", "C", "C", "C", "C", "C", "C", "C", "C", "C", "C", "C", "C", "C", "C", "C", "C", "C", "C", "C", "C", "C", "C", "C", "C", "C", "C", "C", "C", "C", "C", "C", "C", "C", "C", "C", "C", "C", "C", "C", "C", "C", "C", "C", "C", "C", "C", "C", "C", "C", "C", "C", "C", "C", "C", "C", "C", "C", "C", "C", "C", "C", "C", "C", "C", "C", "C", "C", "C", "C", "C", "C", "C", "C", "C", "C", "C", "C", "C", "C", "C", "C", "C", "C", "C", "C", "C", "C", "C", "C", "C", "C", "C", "C", "C", "C", "C", "C", "C", "C", "C", "C", "C", "C", "C", "C", "C", "C", "C", "C", "C", "C", "C", "C", "C", "C", "C", "C", "C", "C", "C", "C", "C", "C", "C", "C", "C", "C", "C", "C", "C", "C", "C", "C", "C", "C", "C", "C", "C", "C", "C", "C", "C", "C", "C", "C", "C", "C", "C", "C", "C", "C", "C", "C", "C", "C", "C", "C", "C", "C", "C", "C", "C", "C", "C", "C", "C", "C", "C", "C", "H", "H", "H", "H", "H", "H", "H", "H", "H", "B", "B", "B", "B", "B", "Ta", "Ta", "Ta", "Ta", "Ta", "Ta", "Ta", "Ta", "Ta", "Ta", "B", "B", "B", "B", "B", "B", "B", "B", "B", "B", "Ta", "Ta", "Ta", "Ta", "Ta", "Ta", "Ta", "Ta", "Ta", "Ta", "B", "B", "B", "B", "B", "B", "B", "B", "B", "B"], "cartesian_positions_angstrom": [[-10.51, 2.385, -16.859], [-3.712, 0.205, -16.859], [-8.244, 0.205, -16.858], [-5.978, 2.385, -16.858], [-1.446, 2.385, -16.858], [-1.446, 0.204, -14.918], [-5.978, 0.204, -14.917], [-8.244, 2.385, -14.915], [-10.509, 0.204, -14.914], [-3.712, 2.385, -14.913], [-10.51, 2.385, -14.468], [-3.712, 0.205, -14.468], [-8.244, 0.204, -14.467], [-1.446, 2.385, -14.467], [-5.978, 2.385, -14.467], [-6.289, 2.178, -11.612], [-10.074, -0.0, -11.619], [-5.027, -0.005, -11.613], [-0.001, -0.002, -11.623], [-7.55, -0.003, -11.612], [-2.515, -0.003, -11.614], [-8.815, 2.182, -11.618], [-3.775, 2.178, -11.614], [-1.261, 2.176, -11.616], [-6.292, 2.177, -10.512], [0.0, -0.002, -10.522], [-10.071, -0.002, -10.516], [-5.031, -0.002, -10.511], [-7.552, -0.002, -10.511], [-2.514, -0.0, -10.512], [-8.812, 2.179, -10.515], [-3.773, 2.179, -10.51], [-1.257, 2.178, -10.516], [-7.553, -1.457, -10.026], [-6.292, 0.723, -10.023], [-8.813, 0.725, -10.027], [-10.072, -1.455, -10.029], [-5.033, 2.905, -10.026], [-3.773, 0.727, -10.024], [-2.514, 2.907, -10.025], [-1.255, 0.726, -10.025], [-11.328, 0.727, -10.029], [-7.552, -1.458, -8.478], [-3.777, 0.724, -8.475], [-6.292, 0.722, -8.475], [-8.811, 0.723, -8.48], [-5.033, 2.905, -8.477], [-10.071, -1.457, -8.481], [0.002, 2.901, -8.482], [-1.258, 0.724, -8.477], [-2.514, 2.904, -8.477], [-3.774, -0.73, -7.965], [-7.553, 1.449, -7.964], [-2.517, 1.45, -7.965], [-5.036, 1.453, -7.961], [-6.294, -0.732, -7.964], [-8.812, -0.731, -7.968], [-1.255, 3.631, -7.966], [-10.071, 1.45, -7.966], [0.001, 1.45, -7.965], [-2.516, 1.452, -6.423], [-7.554, 1.454, -6.423], [-3.776, -0.73, -6.424], [-5.033, 1.453, -6.419], [0.003, 1.453, -6.425], [-1.258, 3.632, -6.426], [-6.292, -0.729, -6.423], [-8.812, -0.729, -6.426], [-10.071, 1.454, -6.424], [-3.775, 2.178, -5.908], [-2.517, -0.002, -5.913], [-10.07, 0.0, -5.908], [-0.002, 0.0, -5.911], [-5.035, -0.001, -5.909], [-6.295, 2.179, -5.909], [-8.813, 2.18, -5.908], [-1.257, 2.18, -5.911], [-7.553, -0.0, -5.911], [-3.776, 2.18, -4.368], [-2.517, 0.002, -4.372], [-5.034, 0.0, -4.368], [-11.33, 2.184, -4.369], [-10.07, 0.002, -4.368], [-8.814, 2.184, -4.368], [-6.296, 2.182, -4.365], [-7.553, 0.002, -4.37], [-1.257, 2.183, -4.368], [-5.034, 2.908, -3.854], [-2.519, 2.91, -3.855], [-3.776, 0.727, -3.854], [0.002, 2.911, -3.854], [-1.261, 0.73, -3.853], [-8.813, 0.73, -3.855], [-10.072, -1.449, -3.852], [-6.294, 0.726, -3.854], [-7.557, -1.45, -3.853], [-5.036, 2.907, -2.313], [-2.518, 2.907, -2.313], [-3.777, 0.727, -2.313], [0.0, 2.907, -2.313], [-1.259, 0.727, -2.313], [-8.812, 0.727, -2.313], [-10.071, -1.454, -2.313], [-6.294, 0.727, -2.313], [-7.553, -1.454, -2.313], [-3.777, -0.727, -1.799], [-1.259, 3.634, -1.799], [-2.518, 1.454, -1.799], [-10.071, 1.454, -1.799], [0.0, 1.454, -1.799], [-7.553, 1.454, -1.799], [-8.812, -0.727, -1.799], [-5.036, 1.454, -1.799], [-6.294, -0.727, -1.799], [-3.777, -0.727, -0.257], [-1.259, 3.634, -0.257], [-2.518, 1.454, -0.257], [-10.071, 1.454, -0.257], [0.0, 1.454, -0.257], [-7.553, 1.454, -0.257], [-8.812, -0.727, -0.257], [-5.036, 1.454, -0.257], [-6.294, -0.727, -0.257], [-2.518, 0.0, 0.257], [0.0, 4.361, 0.257], [-1.259, 2.18, 0.257], [-8.812, 2.18, 0.257], [-10.071, 0.0, 0.257], [-6.294, 2.18, 0.257], [-7.553, 0.0, 0.257], [-3.777, 2.18, 0.257], [-5.036, 0.0, 0.257], [-2.518, 0.0, 1.799], [0.0, 4.361, 1.799], [-1.259, 2.18, 1.799], [-8.812, 2.18, 1.799], [-10.071, 0.0, 1.799], [-6.294, 2.18, 1.799], [-7.553, 0.0, 1.799], [-3.777, 2.18, 1.799], [-5.036, 0.0, 1.799], [-1.259, 0.727, 2.313], [-10.071, -1.454, 2.313], [0.0, 2.907, 2.313], [-7.553, -1.454, 2.313], [-8.812, 0.727, 2.313], [-5.036, 2.907, 2.313], [-6.294, 0.727, 2.313], [-2.518, 2.907, 2.313], [-3.777, 0.727, 2.313], [-1.257, 0.726, 3.854], [-10.068, -1.454, 3.855], [0.001, 2.904, 3.853], [-7.552, -1.454, 3.853], [-8.81, 0.726, 3.854], [-5.037, 2.906, 3.853], [-6.292, 0.729, 3.854], [-2.52, 2.904, 3.852], [-3.775, 0.726, 3.855], [-2.516, 1.452, 4.366], [0.002, 1.452, 4.368], [-1.26, 3.632, 4.367], [-7.552, 1.454, 4.368], [-10.071, 1.452, 4.367], [-3.778, 3.633, 4.368], [-8.81, -0.726, 4.369], [-5.034, 1.454, 4.367], [-6.294, -0.725, 4.37], [0.001, 1.452, 5.908], [-1.258, 3.632, 5.91], [-2.515, 1.451, 5.906], [-10.071, 1.452, 5.909], [-7.552, 1.453, 5.91], [-8.811, -0.728, 5.91], [-3.777, -0.729, 5.91], [-5.034, 1.452, 5.907], [-6.295, -0.727, 5.913], [-5.035, -0.0, 6.423], [-7.554, -0.0, 6.425], [0.0, -0.001, 6.423], [-3.775, 2.177, 6.422], [-10.071, -0.001, 6.422], [-8.813, 2.179, 6.423], [-2.519, -0.002, 6.422], [-1.258, 2.178, 6.422], [-6.292, 2.18, 6.424], [-7.552, -0.0, 7.965], [-5.036, -0.002, 7.965], [0.005, 4.359, 7.965], [-3.775, 2.179, 7.963], [-10.072, -0.001, 7.962], [-2.518, -0.0, 7.964], [-6.292, 2.178, 7.964], [-8.808, 2.176, 7.964], [-1.259, 2.178, 7.962], [-7.551, -1.455, 8.475], [-6.295, 0.727, 8.48], [-5.034, 2.903, 8.475], [-8.812, 0.722, 8.478], [-11.332, 0.724, 8.474], [-3.777, 0.727, 8.48], [-10.065, -1.454, 8.478], [-1.257, 0.726, 8.475], [-2.517, 2.905, 8.474], [-5.034, 2.906, 10.022], [-7.549, -1.455, 10.024], [-6.292, 0.727, 10.026], [-10.066, -1.455, 10.025], [-1.257, 0.726, 10.022], [-8.81, 0.725, 10.026], [0.003, 2.904, 10.021], [-3.777, 0.726, 10.028], [-2.518, 2.904, 10.023], [-7.552, 1.452, 10.512], [-5.034, 1.454, 10.512], [-6.29, -0.727, 10.513], [-2.516, 1.452, 10.514], [-10.07, 1.451, 10.509], [-8.808, -0.728, 10.514], [-3.776, -0.728, 10.51], [-11.326, -0.729, 10.512], [-1.257, 3.631, 10.505], [-7.551, 1.454, 11.615], [-5.034, 1.451, 11.613], [-6.289, -0.727, 11.614], [-2.518, 1.451, 11.618], [-10.07, 1.454, 11.611], [-11.324, -0.727, 11.613], [-8.802, -0.724, 11.618], [-1.257, 3.632, 11.606], [-3.771, 3.628, 11.614], [-11.082, -0.762, 14.403], [-6.55, -0.762, 14.403], [-2.017, 3.599, 14.404], [-4.284, 1.419, 14.404], [-8.816, 1.419, 14.404], [-8.816, -0.762, 14.847], [-4.283, -0.762, 14.849], [-2.018, 1.419, 14.849], [-11.081, 1.419, 14.852], [-6.55, 1.419, 14.852], [-6.55, -0.762, 16.793], [-11.082, -0.762, 16.792], [-2.018, 3.599, 16.793], [-4.284, 1.418, 16.793], [-8.816, 1.418, 16.793], [-4.284, -0.762, 17.487], [-2.018, 1.418, 17.487], [-8.816, -0.762, 17.487], [-6.55, 1.418, 17.488], [-11.082, 1.418, 17.488], [-3.151, 0.328, 18.583], [-0.885, 2.508, 18.583], [-7.683, 0.328, 18.583], [-5.417, 2.508, 18.583], [-9.949, -1.852, 18.583], [-3.151, 2.508, 19.34], [-0.885, 0.328, 19.34], [-7.683, 2.508, 19.34], [-5.417, 0.328, 19.34], [-9.949, 0.328, 19.34], [-3.151, 0.328, 21.16], [-0.885, 2.508, 21.16], [-7.683, 0.328, 21.16], [-5.417, 2.508, 21.16], [-9.949, -1.853, 21.16], [-3.151, 2.508, 21.918], [-0.885, 0.328, 21.918], [-7.683, 2.508, 21.918], [-5.417, 0.328, 21.918], [-9.949, 0.328, 21.918], [-2.018, 3.598, 23.012], [-11.082, -0.762, 23.013], [-6.55, -0.762, 23.013], [-4.284, 1.418, 23.013], [-8.816, 1.418, 23.013]]}}, {"contact_face": "(111)", "contact_strains_percent": [-1.8, -4.2], "area_angstrom2": 38.4, "formula": "C154H14B24Ta24", "electron_barrier_eV": 4.59, "hole_barrier_eV": 0.71, "interface_energy_J_per_m2": 2.26, "k_mesh": [6, 4, 1], "largest_force_eV_per_angstrom": 0.281, "relaxation_settled": true, "thickest_mixed_layer_angstrom": 0.0, "contact_atoms": 48, "contact_atoms_over_3.6_angstrom_from_the_semiconductors": 48, "structure_from_the_learned_potential": {"lattice_angstrom": [[0.0, 4.361, 0.0], [-8.812, -2.18, 0.0], [-3.09, 1.057, 39.957]], "species": ["B", "B", "Ta", "Ta", "Ta", "Ta", "B", "B", "B", "B", "Ta", "Ta", "Ta", "Ta", "B", "B", "H", "H", "H", "H", "H", "H", "H", "C", "C", "C", "C", "C", "C", "C", "C", "C", "C", "C", "C", "C", "C", "C", "C", "C", "C", "C", "C", "C", "C", "C", "C", "C", "C", "C", "C", "C", "C", "C", "C", "C", "C", "C", "C", "C", "C", "C", "C", "C", "C", "C", "C", "C", "C", "C", "C", "C", "C", "C", "C", "C", "C", "C", "C", "C", "C", "C", "C", "C", "C", "C", "C", "C", "C", "C", "C", "C", "C", "C", "C", "C", "C", "C", "C", "C", "C", "C", "C", "C", "C", "C", "C", "C", "C", "C", "C", "C", "C", "C", "C", "C", "C", "C", "C", "C", "C", "C", "C", "C", "C", "C", "C", "C", "C", "C", "C", "C", "C", "C", "C", "C", "C", "C", "C", "C", "C", "C", "C", "C", "C", "C", "C", "C", "C", "C", "C", "C", "C", "C", "C", "C", "C", "C", "C", "C", "C", "C", "C", "C", "C", "C", "C", "C", "C", "C", "C", "C", "C", "C", "C", "C", "C", "H", "H", "H", "H", "H", "H", "H", "B", "B", "Ta", "Ta", "Ta", "B", "Ta", "B", "B", "B", "Ta", "Ta", "Ta", "Ta", "B", "B", "B", "B", "Ta", "Ta", "Ta", "Ta", "B", "B", "B", "B", "Ta", "Ta", "Ta", "Ta", "B", "B"], "cartesian_positions_angstrom": [[-8.039, 1.461, -17.054], [-3.633, 2.552, -17.052], [-8.742, -0.714, -16.86], [-4.336, 0.376, -16.859], [-1.647, 3.665, -16.433], [-6.052, 2.573, -16.43], [-2.349, 1.489, -16.215], [-6.755, 0.396, -16.212], [-3.065, 0.432, -14.701], [-7.472, -0.659, -14.7], [-8.189, 1.524, -14.693], [-3.782, 2.611, -14.686], [-1.102, 1.56, -14.212], [-5.504, 0.459, -14.208], [-1.77, 3.733, -14.082], [-6.18, 2.635, -14.074], [-5.042, 0.009, -11.61], [-3.781, 2.189, -11.606], [-1.253, 2.181, -11.613], [-7.552, -0.009, -11.598], [-6.299, 2.189, -11.6], [-8.804, 2.179, -11.604], [-2.512, -0.005, -11.603], [-6.298, 2.183, -10.502], [-7.553, -0.002, -10.498], [-3.782, 2.182, -10.501], [-8.808, -2.181, -10.5], [-2.518, -0.0, -10.503], [-5.044, 0.007, -10.492], [-1.254, 2.175, -10.496], [-2.517, 2.904, -10.019], [-3.779, 0.727, -10.017], [-1.256, 0.722, -10.013], [-5.041, 2.911, -10.019], [-8.808, 0.726, -10.016], [-6.301, 0.734, -10.01], [-7.553, -1.454, -10.008], [-5.032, 2.914, -8.469], [-1.259, 0.726, -8.466], [-3.778, 0.733, -8.467], [-6.29, 0.728, -8.464], [-2.52, 2.906, -8.468], [0.003, 2.91, -8.468], [-7.555, -1.45, -8.465], [-6.294, -0.725, -7.957], [-8.814, -0.723, -7.955], [-5.036, 1.46, -7.956], [-2.517, 1.454, -7.958], [-7.549, 1.456, -7.959], [-3.774, -0.721, -7.958], [-1.259, 3.631, -7.958], [-6.297, -0.723, -6.418], [-5.034, 1.455, -6.418], [-8.814, -0.728, -6.417], [-3.778, -0.723, -6.419], [-2.519, 1.453, -6.419], [-7.555, 1.454, -6.419], [-1.259, 3.634, -6.418], [-5.037, 0.003, -5.902], [-7.557, 0.001, -5.902], [-2.518, -0.001, -5.9], [-6.294, 2.182, -5.907], [-3.777, 2.183, -5.901], [-8.813, -2.18, -5.901], [-1.26, 2.18, -5.9], [-5.037, 0.004, -4.361], [-7.552, 0.002, -4.362], [-2.514, 0.002, -4.359], [-6.292, 2.184, -4.365], [-3.775, 2.181, -4.36], [0.001, 4.361, -4.361], [-1.257, 2.183, -4.36], [-5.032, 2.91, -3.849], [-2.516, 2.908, -3.85], [-3.775, 0.726, -3.85], [-8.81, 0.728, -3.85], [-1.256, 0.73, -3.849], [-6.296, 0.73, -3.85], [-7.552, -1.452, -3.85], [-5.036, 2.907, -2.313], [-2.518, 2.907, -2.313], [-3.777, 0.727, -2.313], [-8.812, 0.727, -2.313], [-1.259, 0.727, -2.313], [-6.294, 0.727, -2.313], [-7.553, -1.454, -2.313], [-3.777, -0.727, -1.799], [-1.259, 3.634, -1.799], [-2.518, 1.454, -1.799], [-7.553, 1.454, -1.799], [0.0, 1.454, -1.799], [-5.036, 1.454, -1.799], [-6.294, -0.727, -1.799], [-3.777, -0.727, -0.257], [-1.259, 3.634, -0.257], [-2.518, 1.454, -0.257], [-7.553, 1.454, -0.257], [0.0, 1.454, -0.257], [-5.036, 1.454, -0.257], [-6.294, -0.727, -0.257], [-2.518, 0.0, 0.257], [0.0, 4.361, 0.257], [-1.259, 2.18, 0.257], [-6.294, 2.18, 0.257], [-7.553, 0.0, 0.257], [-3.777, 2.18, 0.257], [-5.036, 0.0, 0.257], [-2.518, 0.0, 1.799], [0.0, 4.361, 1.799], [-1.259, 2.18, 1.799], [-6.294, 2.18, 1.799], [-7.553, 0.0, 1.799], [-3.777, 2.18, 1.799], [-5.036, 0.0, 1.799], [-1.259, 0.727, 2.313], [-7.553, -1.454, 2.313], [-8.812, 0.727, 2.313], [-5.036, 2.907, 2.313], [-6.294, 0.727, 2.313], [-2.518, 2.907, 2.313], [-3.777, 0.727, 2.313], [-1.256, 0.728, 3.849], [-7.55, -1.452, 3.848], [-8.811, 0.729, 3.849], [-5.033, 2.91, 3.85], [-6.294, 0.725, 3.85], [-2.515, 2.91, 3.85], [-3.775, 0.73, 3.85], [-2.514, 1.456, 4.362], [-1.257, 3.636, 4.362], [-3.774, -0.724, 4.363], [-5.035, 1.455, 4.363], [-7.552, 1.455, 4.365], [0.003, 1.456, 4.364], [-6.292, -0.728, 4.366], [-2.518, 1.454, 5.902], [-3.775, -0.726, 5.904], [-1.26, 3.635, 5.901], [-7.555, 1.454, 5.906], [-5.032, 1.456, 5.904], [-8.812, -0.724, 5.905], [-6.291, -0.727, 5.906], [-3.773, 2.182, 6.42], [-7.551, -0.001, 6.419], [-1.261, 2.181, 6.42], [-8.815, -2.178, 6.417], [-2.517, 0.0, 6.419], [-6.293, 2.18, 6.418], [-5.032, 0.002, 6.419], [-7.549, 0.002, 7.957], [-6.292, 2.183, 7.956], [-8.808, -2.18, 7.956], [-3.773, 2.184, 7.96], [-2.514, 0.002, 7.96], [-1.254, 2.182, 7.961], [-5.032, 0.0, 7.958], [-7.55, -1.452, 8.468], [-8.807, 0.729, 8.472], [-5.033, 2.907, 8.471], [-2.512, 2.909, 8.474], [-6.29, 0.73, 8.47], [-1.254, 0.726, 8.472], [-3.774, 0.73, 8.471], [-7.549, -1.452, 10.011], [-8.809, 0.725, 10.019], [-5.033, 2.91, 10.018], [-6.291, 0.729, 10.018], [-1.256, 0.728, 10.022], [-3.773, 0.725, 10.02], [-2.515, 2.906, 10.024], [-1.255, 3.634, 10.501], [-5.031, 1.457, 10.499], [-6.293, -0.726, 10.499], [-8.806, -0.729, 10.502], [-7.551, 1.454, 10.501], [-3.774, -0.727, 10.507], [-2.516, 1.452, 10.506], [-8.8, -0.739, 11.599], [-3.776, -0.722, 11.606], [-7.556, 1.456, 11.602], [-6.301, -0.722, 11.603], [-5.033, 1.455, 11.611], [-2.516, 1.448, 11.61], [-1.248, 3.632, 11.623], [-0.192, 1.178, 14.08], [-4.604, 0.078, 14.093], [-0.866, 3.352, 14.211], [-5.267, 2.254, 14.22], [-2.588, 1.201, 14.692], [-7.71, 2.291, 14.702], [-6.992, 0.109, 14.701], [-3.305, 3.381, 14.706], [-8.427, 1.24, 16.217], [-4.019, 2.328, 16.221], [-0.319, 1.241, 16.433], [-4.724, 0.15, 16.438], [-2.033, 3.438, 16.862], [-6.44, 2.347, 16.862], [-2.735, 1.264, 17.056], [-7.142, 0.173, 17.058], [-3.444, 0.206, 18.45], [-7.851, -0.884, 18.449], [-8.561, 1.3, 18.634], [-4.154, 2.39, 18.635], [-5.872, 0.232, 19.101], [-1.465, 1.322, 19.1], [-2.17, 3.506, 19.29], [-6.576, 2.416, 19.29], [-2.882, 2.456, 20.672], [-7.288, 1.366, 20.672], [-7.994, -0.811, 20.86], [-3.588, 0.279, 20.86], [-5.305, 2.482, 21.326], [-0.899, 3.572, 21.326], [-1.608, 1.396, 21.512], [-6.014, 0.306, 21.511]]}, "structure_relaxed_in_r2scan": {"lattice_angstrom": [[0.0, 4.361, 0.0], [-8.812, -2.18, 0.0], [-3.143, 1.03, 40.172]], "species": ["B", "B", "Ta", "Ta", "Ta", "Ta", "B", "B", "B", "B", "Ta", "Ta", "Ta", "Ta", "B", "B", "H", "H", "H", "H", "H", "H", "H", "C", "C", "C", "C", "C", "C", "C", "C", "C", "C", "C", "C", "C", "C", "C", "C", "C", "C", "C", "C", "C", "C", "C", "C", "C", "C", "C", "C", "C", "C", "C", "C", "C", "C", "C", "C", "C", "C", "C", "C", "C", "C", "C", "C", "C", "C", "C", "C", "C", "C", "C", "C", "C", "C", "C", "C", "C", "C", "C", "C", "C", "C", "C", "C", "C", "C", "C", "C", "C", "C", "C", "C", "C", "C", "C", "C", "C", "C", "C", "C", "C", "C", "C", "C", "C", "C", "C", "C", "C", "C", "C", "C", "C", "C", "C", "C", "C", "C", "C", "C", "C", "C", "C", "C", "C", "C", "C", "C", "C", "C", "C", "C", "C", "C", "C", "C", "C", "C", "C", "C", "C", "C", "C", "C", "C", "C", "C", "C", "C", "C", "C", "C", "C", "C", "C", "C", "C", "C", "C", "C", "C", "C", "C", "C", "C", "C", "C", "C", "C", "C", "C", "C", "C", "C", "H", "H", "H", "H", "H", "H", "H", "B", "B", "Ta", "Ta", "Ta", "B", "Ta", "B", "B", "B", "Ta", "Ta", "Ta", "Ta", "B", "B", "B", "B", "Ta", "Ta", "Ta", "Ta", "B", "B", "B", "B", "Ta", "Ta", "Ta", "Ta", "B", "B"], "cartesian_positions_angstrom": [[-8.018, 1.474, -17.204], [-3.612, 2.565, -17.204], [-8.722, -0.694, -17.001], [-4.316, 0.396, -17.001], [-1.635, 3.684, -16.563], [-6.042, 2.594, -16.564], [-2.33, 1.511, -16.38], [-6.736, 0.421, -16.381], [-3.096, 0.418, -14.718], [-7.502, -0.672, -14.717], [-8.184, 1.513, -14.867], [-3.778, 2.603, -14.867], [-1.123, 1.555, -14.338], [-5.527, 0.462, -14.339], [-1.772, 3.724, -14.23], [-6.177, 2.632, -14.232], [-5.043, -0.008, -11.62], [-3.779, 2.176, -11.611], [-1.259, 2.19, -11.618], [-7.551, -0.004, -11.618], [-6.31, 2.179, -11.608], [-8.816, 2.18, -11.612], [-2.514, 0.002, -11.613], [-6.302, 2.181, -10.508], [-7.554, -0.003, -10.514], [-3.78, 2.177, -10.506], [-8.815, -2.18, -10.508], [-2.517, 0.001, -10.512], [-5.041, -0.0, -10.504], [-1.26, 2.18, -10.505], [-2.522, 2.908, -10.025], [-3.777, 0.723, -10.025], [-1.26, 0.727, -10.023], [-5.04, 2.904, -10.022], [-8.811, 0.726, -10.024], [-6.299, 0.728, -10.024], [-7.558, -1.454, -10.018], [-5.037, 2.906, -8.472], [-1.258, 0.727, -8.474], [-3.78, 0.729, -8.476], [-6.298, 0.722, -8.475], [-2.52, 2.905, -8.476], [-0.002, 2.91, -8.473], [-7.557, -1.457, -8.47], [-6.297, -0.73, -7.961], [-8.813, -0.723, -7.962], [-5.04, 1.45, -7.96], [-2.518, 1.451, -7.963], [-7.553, 1.451, -7.959], [-3.778, -0.725, -7.963], [-1.263, 3.634, -7.96], [-6.292, -0.732, -6.42], [-5.036, 1.455, -6.417], [-8.814, -0.724, -6.421], [-3.78, -0.729, -6.421], [-2.52, 1.452, -6.421], [-7.557, 1.453, -6.417], [-1.26, 3.637, -6.417], [-5.036, 0.001, -5.908], [-7.551, -0.003, -5.91], [-2.523, -0.002, -5.907], [-6.297, 2.177, -5.904], [-3.777, 2.18, -5.904], [-8.814, -2.176, -5.906], [-1.262, 2.182, -5.91], [-5.036, -0.001, -4.367], [-7.554, -0.001, -4.369], [-2.517, -0.002, -4.367], [-6.298, 2.178, -4.364], [-3.78, 2.178, -4.363], [-0.004, 4.361, -4.366], [-1.259, 2.183, -4.369], [-5.039, 2.906, -3.852], [-2.519, 2.905, -3.854], [-3.776, 0.724, -3.852], [-8.812, 0.726, -3.854], [-1.261, 0.73, -3.854], [-6.296, 0.724, -3.853], [-7.556, -1.454, -3.853], [-5.036, 2.907, -2.313], [-2.518, 2.907, -2.313], [-3.777, 0.727, -2.313], [-8.812, 0.727, -2.313], [-1.259, 0.727, -2.313], [-6.294, 0.727, -2.313], [-7.553, -1.454, -2.313], [-3.777, -0.727, -1.799], [-1.259, 3.634, -1.799], [-2.518, 1.454, -1.799], [-7.553, 1.454, -1.799], [0.0, 1.454, -1.799], [-5.036, 1.454, -1.799], [-6.294, -0.727, -1.799], [-3.777, -0.727, -0.257], [-1.259, 3.634, -0.257], [-2.518, 1.454, -0.257], [-7.553, 1.454, -0.257], [0.0, 1.454, -0.257], [-5.036, 1.454, -0.257], [-6.294, -0.727, -0.257], [-2.518, 0.0, 0.257], [0.0, 4.361, 0.257], [-1.259, 2.18, 0.257], [-6.294, 2.18, 0.257], [-7.553, 0.0, 0.257], [-3.777, 2.18, 0.257], [-5.036, 0.0, 0.257], [-2.518, 0.0, 1.799], [0.0, 4.361, 1.799], [-1.259, 2.18, 1.799], [-6.294, 2.18, 1.799], [-7.553, 0.0, 1.799], [-3.777, 2.18, 1.799], [-5.036, 0.0, 1.799], [-1.259, 0.727, 2.313], [-7.553, -1.454, 2.313], [-8.812, 0.727, 2.313], [-5.036, 2.907, 2.313], [-6.294, 0.727, 2.313], [-2.518, 2.907, 2.313], [-3.777, 0.727, 2.313], [-1.262, 0.725, 3.853], [-7.558, -1.453, 3.852], [-8.812, 0.726, 3.853], [-5.037, 2.908, 3.853], [-6.296, 0.726, 3.852], [-2.514, 2.909, 3.854], [-3.775, 0.724, 3.853], [-2.519, 1.455, 4.367], [-1.256, 3.634, 4.371], [-3.776, -0.73, 4.367], [-5.036, 1.452, 4.362], [-7.554, 1.454, 4.367], [-0.005, 1.453, 4.368], [-6.298, -0.728, 4.365], [-2.519, 1.454, 5.907], [-3.777, -0.73, 5.908], [-1.261, 3.638, 5.911], [-7.552, 1.454, 5.907], [-5.035, 1.449, 5.902], [-8.811, -0.726, 5.909], [-6.293, -0.727, 5.906], [-3.78, 2.178, 6.42], [-7.551, 0.001, 6.419], [-1.26, 2.182, 6.417], [-8.811, -2.18, 6.422], [-2.522, 0.002, 6.424], [-6.291, 2.18, 6.417], [-5.034, -0.002, 6.424], [-7.551, 0.001, 7.961], [-6.3, 2.181, 7.957], [-8.815, -2.181, 7.963], [-3.777, 2.182, 7.962], [-2.519, -0.001, 7.966], [-1.257, 2.184, 7.96], [-5.034, -0.004, 7.965], [-7.556, -1.453, 8.473], [-8.81, 0.727, 8.474], [-5.04, 2.902, 8.473], [-2.516, 2.906, 8.477], [-6.292, 0.728, 8.473], [-1.261, 0.729, 8.474], [-3.778, 0.729, 8.476], [-7.557, -1.455, 10.02], [-8.808, 0.724, 10.023], [-5.036, 2.912, 10.021], [-6.292, 0.729, 10.023], [-1.258, 0.723, 10.025], [-3.777, 0.726, 10.024], [-2.518, 2.908, 10.028], [-1.255, 3.629, 10.506], [-5.034, 1.46, 10.504], [-6.299, -0.727, 10.506], [-8.812, -0.728, 10.511], [-7.552, 1.454, 10.512], [-3.777, -0.727, 10.516], [-2.517, 1.452, 10.506], [-8.808, -0.726, 11.611], [-3.778, -0.724, 11.617], [-7.55, 1.455, 11.616], [-6.3, -0.722, 11.611], [-5.032, 1.448, 11.616], [-2.518, 1.454, 11.61], [-1.26, 3.636, 11.624], [-0.18, 1.183, 14.16], [-4.585, 0.092, 14.161], [-0.83, 3.354, 14.264], [-5.234, 2.261, 14.272], [-2.579, 1.212, 14.796], [-7.668, 2.306, 14.648], [-6.985, 0.121, 14.796], [-3.261, 3.398, 14.647], [-8.432, 1.214, 16.308], [-4.026, 2.304, 16.309], [-0.315, 1.222, 16.492], [-4.721, 0.131, 16.492], [-2.04, 3.42, 16.928], [-6.447, 2.329, 16.929], [-2.744, 1.251, 17.132], [-7.151, 0.16, 17.132], [-3.455, 0.188, 18.518], [-7.861, -0.902, 18.517], [-8.578, 1.286, 18.703], [-4.172, 2.376, 18.704], [-5.889, 0.218, 19.167], [-1.482, 1.309, 19.167], [-2.189, 3.495, 19.358], [-6.595, 2.405, 19.358], [-2.903, 2.441, 20.74], [-7.31, 1.351, 20.74], [-8.016, -0.823, 20.931], [-3.61, 0.267, 20.931], [-5.326, 2.47, 21.395], [-0.92, 3.561, 21.395], [-1.638, 1.388, 21.58], [-6.044, 0.298, 21.581]]}}, {"contact_face": "(111)", "contact_strains_percent": [-1.8, -4.2], "area_angstrom2": 38.4, "formula": "C140H14B24Ta24", "electron_barrier_eV": 4.61, "hole_barrier_eV": 0.69, "interface_energy_J_per_m2": 2.25, "k_mesh": [6, 4, 1], "largest_force_eV_per_angstrom": 0.14, "relaxation_settled": true, "thickest_mixed_layer_angstrom": 0.0, "contact_atoms": 48, "contact_atoms_over_3.6_angstrom_from_the_semiconductors": 48, "structure_from_the_learned_potential": {"lattice_angstrom": [[0.0, 4.361, 0.0], [-8.812, -2.18, 0.0], [-0.018, -0.2, 37.927]], "species": ["B", "B", "Ta", "Ta", "Ta", "Ta", "B", "B", "B", "Ta", "B", "Ta", "Ta", "Ta", "B", "B", "H", "H", "H", "H", "H", "H", "H", "C", "C", "C", "C", "C", "C", "C", "C", "C", "C", "C", "C", "C", "C", "C", "C", "C", "C", "C", "C", "C", "C", "C", "C", "C", "C", "C", "C", "C", "C", "C", "C", "C", "C", "C", "C", "C", "C", "C", "C", "C", "C", "C", "C", "C", "C", "C", "C", "C", "C", "C", "C", "C", "C", "C", "C", "C", "C", "C", "C", "C", "C", "C", "C", "C", "C", "C", "C", "C", "C", "C", "C", "C", "C", "C", "C", "C", "C", "C", "C", "C", "C", "C", "C", "C", "C", "C", "C", "C", "C", "C", "C", "C", "C", "C", "C", "C", "C", "C", "C", "C", "C", "C", "C", "C", "C", "C", "C", "C", "C", "C", "C", "C", "C", "C", "C", "C", "C", "C", "C", "C", "C", "C", "C", "C", "C", "C", "C", "C", "C", "C", "C", "C", "C", "C", "C", "C", "C", "C", "C", "H", "H", "H", "H", "H", "H", "H", "B", "B", "Ta", "Ta", "Ta", "Ta", "B", "B", "B", "B", "Ta", "Ta", "Ta", "Ta", "B", "B", "B", "B", "Ta", "Ta", "Ta", "Ta", "B", "B", "B", "B", "Ta", "Ta", "Ta", "Ta", "B", "B"], "cartesian_positions_angstrom": [[-3.38, 1.064, -17.054], [-7.785, -0.026, -17.051], [-2.679, 3.237, -16.86], [-7.084, 2.148, -16.86], [-0.962, 1.04, -16.433], [-5.368, -0.049, -16.427], [-0.257, 3.218, -16.215], [-4.666, 2.13, -16.211], [-8.357, 2.091, -14.706], [-3.231, 0.998, -14.692], [-3.95, 3.181, -14.7], [-7.638, -0.09, -14.682], [-1.507, 3.146, -14.217], [-5.918, 2.062, -14.208], [-0.844, 0.967, -14.089], [-5.244, -0.116, -14.072], [-6.28, 2.174, -11.626], [-8.811, -2.193, -11.597], [-7.557, -0.007, -11.606], [-1.244, 2.173, -11.596], [-2.51, 0.002, -11.6], [-5.033, 0.001, -11.598], [-3.758, 2.185, -11.596], [-7.546, -0.004, -10.501], [-8.804, 2.174, -10.5], [-6.281, 2.174, -10.502], [-5.03, -0.003, -10.501], [-2.513, -0.005, -10.494], [-1.251, 2.181, -10.487], [-3.766, 2.179, -10.495], [-7.542, -1.457, -10.027], [-6.289, 0.721, -10.022], [-5.025, 2.903, -10.019], [-8.802, 0.721, -10.019], [-1.251, 0.724, -10.017], [-2.509, 2.903, -10.013], [-3.771, 0.724, -10.014], [-6.295, 0.724, -8.471], [-5.037, 2.906, -8.473], [-1.259, 0.725, -8.466], [-8.811, 0.724, -8.469], [-7.55, -1.458, -8.475], [-3.78, 0.726, -8.472], [-2.522, 2.905, -8.468], [-8.807, -0.73, -7.958], [-7.552, 1.451, -7.956], [-5.035, 1.453, -7.959], [-2.522, 1.449, -7.956], [-1.261, 3.629, -7.956], [-3.78, -0.726, -7.957], [-6.294, -0.731, -7.959], [-1.256, 3.63, -6.414], [0.006, 1.45, -6.413], [-2.516, 1.451, -6.416], [-7.553, 1.45, -6.415], [-5.03, 1.453, -6.418], [-3.774, -0.729, -6.418], [-6.294, -0.73, -6.416], [-8.811, 2.176, -5.899], [-7.549, -0.003, -5.899], [-1.258, 2.176, -5.904], [-3.773, 2.18, -5.904], [-2.516, -0.003, -5.905], [-6.29, 2.175, -5.906], [-5.033, -0.002, -5.904], [-7.554, -0.005, -4.362], [-1.259, 2.171, -4.364], [-0.003, -0.006, -4.362], [-2.516, -0.004, -4.368], [-3.777, 2.178, -4.369], [-6.295, 2.174, -4.367], [-5.037, -0.002, -4.365], [-5.036, 2.904, -3.853], [-2.518, 2.902, -3.853], [-3.775, 0.724, -3.856], [-8.813, 0.72, -3.849], [-1.26, 0.719, -3.848], [-6.295, 0.722, -3.85], [-7.554, -1.461, -3.853], [-5.036, 2.907, -2.313], [-2.518, 2.907, -2.313], [-3.777, 0.727, -2.313], [-8.812, 0.727, -2.313], [-1.259, 0.727, -2.313], [-6.294, 0.727, -2.313], [-7.553, -1.454, -2.313], [-3.777, -0.727, -1.799], [-1.259, 3.634, -1.799], [-2.518, 1.454, -1.799], [-7.553, 1.454, -1.799], [0.0, 1.454, -1.799], [-5.036, 1.454, -1.799], [-6.294, -0.727, -1.799], [-3.777, -0.727, -0.257], [-1.259, 3.634, -0.257], [-2.518, 1.454, -0.257], [-7.553, 1.454, -0.257], [0.0, 1.454, -0.257], [-5.036, 1.454, -0.257], [-6.294, -0.727, -0.257], [-2.518, 0.0, 0.257], [0.0, 4.361, 0.257], [-1.259, 2.18, 0.257], [-6.294, 2.18, 0.257], [-7.553, 0.0, 0.257], [-3.777, 2.18, 0.257], [-5.036, 0.0, 0.257], [-2.518, 0.0, 1.799], [0.0, 4.361, 1.799], [-1.259, 2.18, 1.799], [-6.294, 2.18, 1.799], [-7.553, 0.0, 1.799], [-3.777, 2.18, 1.799], [-5.036, 0.0, 1.799], [-1.259, 0.727, 2.313], [-7.553, -1.454, 2.313], [-8.812, 0.727, 2.313], [-5.036, 2.907, 2.313], [-6.294, 0.727, 2.313], [-2.518, 2.907, 2.313], [-3.777, 0.727, 2.313], [-1.256, 0.73, 3.852], [-7.548, -1.454, 3.853], [-8.808, 0.727, 3.854], [-5.037, 2.903, 3.854], [-6.292, 0.721, 3.847], [-2.518, 2.909, 3.848], [-3.777, 0.724, 3.853], [-6.292, -0.726, 4.367], [-5.038, 1.449, 4.366], [-8.807, -0.728, 4.364], [-7.546, 1.452, 4.362], [-3.778, -0.731, 4.366], [-1.258, 3.635, 4.364], [-2.517, 1.455, 4.364], [-6.294, -0.731, 5.907], [-7.554, 1.453, 5.903], [-3.772, -0.731, 5.906], [-5.036, 1.448, 5.906], [-0.002, 1.454, 5.903], [-1.257, 3.633, 5.903], [-2.518, 1.45, 5.904], [-1.261, 2.18, 6.415], [-5.031, -0.006, 6.422], [-3.777, 2.176, 6.418], [-7.555, -0.001, 6.42], [-2.515, -0.002, 6.416], [-6.293, 2.176, 6.425], [-8.811, -2.18, 6.419], [-2.519, 0.0, 7.957], [-3.774, 2.176, 7.965], [-1.264, 2.182, 7.959], [-7.556, 0.001, 7.971], [-5.035, -0.001, 7.971], [-0.005, 0.003, 7.966], [-6.297, 2.18, 7.974], [-0.007, 2.908, 8.445], [-5.032, 2.902, 8.45], [-3.773, 0.724, 8.449], [-2.519, 2.91, 8.441], [-1.265, 0.73, 8.445], [-6.296, 0.724, 8.453], [-7.557, -1.452, 8.457], [-2.526, 2.909, 9.542], [-3.768, 0.72, 9.554], [-1.263, 0.738, 9.544], [-6.288, 0.721, 9.552], [-7.549, -1.447, 9.562], [-0.004, 2.913, 9.566], [-5.034, 2.903, 9.566], [-1.119, 1.113, 12.048], [-5.519, 0.032, 12.058], [-0.446, 3.299, 12.181], [-4.856, 2.219, 12.187], [-7.534, -1.092, 12.662], [-3.13, 0.001, 12.67], [-2.415, 2.18, 12.673], [-6.82, 1.09, 12.675], [-1.697, 3.234, 14.186], [-6.104, 2.146, 14.189], [-0.994, 1.049, 14.402], [-5.4, -0.04, 14.406], [-8.09, 1.033, 14.833], [-3.683, 2.124, 14.833], [-7.388, -1.152, 15.028], [-2.981, -0.061, 15.03], [-6.677, -0.095, 16.421], [-2.27, 0.995, 16.419], [-1.562, 3.172, 16.603], [-5.969, 2.082, 16.604], [-4.252, -0.121, 17.071], [-8.658, -1.211, 17.07], [-7.952, 0.966, 17.261], [-3.546, 2.056, 17.261], [-7.238, 2.016, 18.642], [-2.832, 3.106, 18.641], [-2.128, 0.922, 18.828], [-6.534, -0.168, 18.829], [-4.818, 1.991, 19.297], [-0.411, 3.081, 19.296], [-8.513, -1.284, 19.481], [-4.108, -0.193, 19.483]]}, "structure_relaxed_in_r2scan": {"lattice_angstrom": [[0.0, 4.361, 0.0], [-8.812, -2.18, 0.0], [0.022, -0.181, 38.155]], "species": ["B", "B", "Ta", "Ta", "Ta", "Ta", "B", "B", "B", "Ta", "B", "Ta", "Ta", "Ta", "B", "B", "H", "H", "H", "H", "H", "H", "H", "C", "C", "C", "C", "C", "C", "C", "C", "C", "C", "C", "C", "C", "C", "C", "C", "C", "C", "C", "C", "C", "C", "C", "C", "C", "C", "C", "C", "C", "C", "C", "C", "C", "C", "C", "C", "C", "C", "C", "C", "C", "C", "C", "C", "C", "C", "C", "C", "C", "C", "C", "C", "C", "C", "C", "C", "C", "C", "C", "C", "C", "C", "C", "C", "C", "C", "C", "C", "C", "C", "C", "C", "C", "C", "C", "C", "C", "C", "C", "C", "C", "C", "C", "C", "C", "C", "C", "C", "C", "C", "C", "C", "C", "C", "C", "C", "C", "C", "C", "C", "C", "C", "C", "C", "C", "C", "C", "C", "C", "C", "C", "C", "C", "C", "C", "C", "C", "C", "C", "C", "C", "C", "C", "C", "C", "C", "C", "C", "C", "C", "C", "C", "C", "C", "C", "C", "C", "C", "C", "C", "H", "H", "H", "H", "H", "H", "H", "B", "B", "Ta", "Ta", "Ta", "Ta", "B", "B", "B", "B", "Ta", "Ta", "Ta", "Ta", "B", "B", "B", "B", "Ta", "Ta", "Ta", "Ta", "B", "B", "B", "B", "Ta", "Ta", "Ta", "Ta", "B", "B"], "cartesian_positions_angstrom": [[-3.394, 1.056, -17.209], [-7.8, -0.034, -17.209], [-2.691, 3.225, -17.006], [-7.096, 2.135, -17.006], [-0.964, 1.027, -16.568], [-5.37, -0.063, -16.567], [-0.271, 3.199, -16.388], [-4.677, 2.109, -16.387], [-8.31, 2.119, -14.706], [-3.227, 1.022, -14.871], [-3.906, 3.208, -14.708], [-7.634, -0.068, -14.87], [-1.474, 3.161, -14.345], [-5.882, 2.072, -14.34], [-0.828, 0.991, -14.234], [-5.234, -0.098, -14.233], [-6.292, 2.18, -11.617], [-8.817, -2.179, -11.607], [-7.557, 0.008, -11.605], [-1.262, 2.172, -11.607], [-2.53, 0.001, -11.607], [-5.032, -0.0, -11.6], [-3.774, 2.182, -11.606], [-7.555, 0.002, -10.503], [-8.814, 2.179, -10.505], [-6.293, 2.18, -10.499], [-5.036, -0.001, -10.501], [-2.521, -0.001, -10.501], [-1.262, 2.183, -10.498], [-3.777, 2.18, -10.502], [-7.556, -1.452, -10.022], [-6.295, 0.724, -10.019], [-5.034, 2.908, -10.018], [-8.813, 0.728, -10.017], [-1.26, 0.725, -10.02], [-2.52, 2.908, -10.017], [-3.78, 0.727, -10.015], [-6.293, 0.727, -8.47], [-5.034, 2.905, -8.468], [-1.257, 0.726, -8.469], [-8.809, 0.727, -8.469], [-7.551, -1.454, -8.471], [-3.776, 0.726, -8.468], [-2.518, 2.906, -8.468], [-8.81, -0.726, -7.959], [-7.551, 1.454, -7.959], [-5.034, 1.453, -7.956], [-2.516, 1.452, -7.958], [-1.258, 3.631, -7.959], [-3.775, -0.727, -7.957], [-6.292, -0.728, -7.959], [-1.26, 3.632, -6.417], [-0.002, 1.453, -6.417], [-2.519, 1.452, -6.416], [-7.555, 1.454, -6.417], [-5.037, 1.454, -6.414], [-3.778, -0.727, -6.415], [-6.296, -0.726, -6.416], [-8.815, 2.18, -5.905], [-7.556, 0.0, -5.905], [-1.26, 2.18, -5.906], [-3.777, 2.18, -5.904], [-2.518, -0.001, -5.906], [-6.297, 2.181, -5.903], [-5.036, -0.001, -5.905], [-7.554, 0.001, -4.364], [-1.26, 2.182, -4.366], [-0.001, 0.002, -4.364], [-2.518, 0.001, -4.365], [-3.777, 2.181, -4.363], [-6.295, 2.182, -4.364], [-5.036, 0.0, -4.364], [-5.036, 2.908, -3.854], [-2.518, 2.909, -3.854], [-3.777, 0.727, -3.854], [-8.813, 0.728, -3.855], [-1.26, 0.729, -3.854], [-6.294, 0.728, -3.854], [-7.554, -1.453, -3.854], [-5.036, 2.907, -2.313], [-2.518, 2.907, -2.313], [-3.777, 0.727, -2.313], [-8.812, 0.727, -2.313], [-1.259, 0.727, -2.313], [-6.294, 0.727, -2.313], [-7.553, -1.454, -2.313], [-3.777, -0.727, -1.799], [-1.259, 3.634, -1.799], [-2.518, 1.454, -1.799], [-7.553, 1.454, -1.799], [0.0, 1.454, -1.799], [-5.036, 1.454, -1.799], [-6.294, -0.727, -1.799], [-3.777, -0.727, -0.257], [-1.259, 3.634, -0.257], [-2.518, 1.454, -0.257], [-7.553, 1.454, -0.257], [0.0, 1.454, -0.257], [-5.036, 1.454, -0.257], [-6.294, -0.727, -0.257], [-2.518, 0.0, 0.257], [0.0, 4.361, 0.257], [-1.259, 2.18, 0.257], [-6.294, 2.18, 0.257], [-7.553, 0.0, 0.257], [-3.777, 2.18, 0.257], [-5.036, 0.0, 0.257], [-2.518, 0.0, 1.799], [0.0, 4.361, 1.799], [-1.259, 2.18, 1.799], [-6.294, 2.18, 1.799], [-7.553, 0.0, 1.799], [-3.777, 2.18, 1.799], [-5.036, 0.0, 1.799], [-1.259, 0.727, 2.313], [-7.553, -1.454, 2.313], [-8.812, 0.727, 2.313], [-5.036, 2.907, 2.313], [-6.294, 0.727, 2.313], [-2.518, 2.907, 2.313], [-3.777, 0.727, 2.313], [-1.259, 0.726, 3.854], [-7.552, -1.454, 3.852], [-8.812, 0.726, 3.853], [-5.036, 2.906, 3.853], [-6.295, 0.725, 3.852], [-2.518, 2.907, 3.853], [-3.778, 0.726, 3.853], [-6.295, -0.728, 4.367], [-5.037, 1.453, 4.366], [-8.81, -0.728, 4.364], [-7.552, 1.454, 4.365], [-3.777, -0.728, 4.367], [-1.258, 3.633, 4.366], [-2.519, 1.453, 4.365], [-6.295, -0.724, 5.908], [-7.554, 1.455, 5.907], [-3.777, -0.724, 5.909], [-5.039, 1.456, 5.908], [-0.001, 1.457, 5.907], [-1.257, 3.638, 5.908], [-2.518, 1.457, 5.907], [-1.258, 2.185, 6.42], [-5.037, 0.002, 6.42], [-3.779, 2.181, 6.42], [-7.554, 0.003, 6.42], [-2.517, 0.003, 6.42], [-6.297, 2.184, 6.422], [-8.81, -2.177, 6.421], [-2.52, 0.004, 7.966], [-3.779, 2.183, 7.969], [-1.263, 2.184, 7.969], [-7.555, 0.005, 7.97], [-5.038, 0.005, 7.969], [-0.001, 0.006, 7.97], [-6.298, 2.184, 7.97], [-0.004, 2.913, 8.448], [-5.037, 2.91, 8.448], [-3.778, 0.73, 8.455], [-2.521, 2.911, 8.455], [-1.261, 0.731, 8.453], [-6.296, 0.731, 8.458], [-7.555, -1.448, 8.457], [-2.525, 2.911, 9.559], [-3.773, 0.73, 9.559], [-1.262, 0.731, 9.553], [-6.298, 0.73, 9.559], [-7.555, -1.452, 9.56], [-0.001, 2.907, 9.563], [-5.038, 2.922, 9.561], [-1.137, 1.102, 12.135], [-5.544, 0.013, 12.136], [-0.489, 3.292, 12.242], [-4.897, 2.205, 12.246], [-7.55, -1.108, 12.771], [-3.144, -0.017, 12.772], [-2.466, 2.157, 12.611], [-6.873, 1.066, 12.611], [-1.695, 3.255, 14.288], [-6.101, 2.165, 14.288], [-1.001, 1.066, 14.468], [-5.408, -0.024, 14.469], [-8.088, 1.049, 14.906], [-3.681, 2.139, 14.906], [-7.384, -1.143, 15.109], [-2.978, -0.053, 15.109], [-6.673, -0.079, 16.495], [-2.266, 1.011, 16.495], [-1.549, 3.184, 16.681], [-5.955, 2.093, 16.681], [-4.239, -0.11, 17.145], [-8.645, -1.2, 17.145], [-7.938, 0.974, 17.335], [-3.532, 2.064, 17.335], [-7.224, 2.028, 18.718], [-2.818, 3.118, 18.718], [-2.111, 0.932, 18.909], [-6.517, -0.158, 18.909], [-4.801, 2.0, 19.373], [-0.395, 3.09, 19.373], [-8.489, -1.279, 19.559], [-4.084, -0.189, 19.559]]}}], "notes_on_the_results": {"notes": ["at hole barriers under 0.59 eV the Fermi level is inside r²SCAN's own valence band, whose holes may hold the barrier up"]}, "run_times": ["structure search with the learned potential PET-MAD, 8 runs (152 to 276 atoms): 889 to 1,867 s each on 16 vCPUs (AMD EPYC, Intel Xeon).", "r²SCAN relaxation in our DFT code, 4 runs (202 to 276 atoms): 206 to 454 s each on 16 vCPUs (AMD EPYC, Intel Xeon).", "r²SCAN single point in our DFT code, 4 runs (202 to 276 atoms): 437 to 705 s each on 16 vCPUs (AMD EPYC)."]}